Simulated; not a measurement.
{"formula": "Sc6AlAs2Se3", "space_group": "C2/m", "property": "electric field gradients and quadrupole couplings", "method": {"name": "r²SCAN", "program": "dft", "known_error": "In our tests on 74 crystals, 83 quadrupole couplings of various elements lay typically 10% from the measured ones, and within 25% four times in five, though small ones can be far off."}, "notes": ["The gradients are for atoms at rest. Vzz is the tensor's principal value of largest size. A coupling is the size of eQVzz/h, for the isotope's tabulated quadrupole moment Q (Stone, IAEA, INDC(NDS)-0833, 2021). A site's number counts its element's sites in the structure's order."], "caution": "Some of these results are doubtful; see the notes after them.", "values": {"sites": {"Sc1": {"Vzz_1e21_V_per_m2": -1.33, "asymmetry": 0.2, "isotope": "45Sc", "quadrupole_coupling_size_MHz": 7.1, "highest_NQR_line_MHz": 1.51}, "Sc2": {"Vzz_1e21_V_per_m2": 0.27, "asymmetry": 0.23, "isotope": "45Sc", "quadrupole_coupling_size_MHz": 1.42, "highest_NQR_line_MHz": 0.303}, "Sc3": {"Vzz_1e21_V_per_m2": 1.29, "asymmetry": 0.02, "isotope": "45Sc", "quadrupole_coupling_size_MHz": 6.86, "highest_NQR_line_MHz": 1.47}, "Al": {"Vzz_1e21_V_per_m2": 2.33, "asymmetry": 0.36, "isotope": "27Al", "quadrupole_coupling_size_MHz": 8.25, "highest_NQR_line_MHz": 2.42}, "As": {"Vzz_1e21_V_per_m2": -0.79, "asymmetry": 0.77, "Vzz_axis": "along b", "isotope": "75As", "quadrupole_coupling_size_MHz": 5.91, "highest_NQR_line_MHz": 3.23}, "Se1": {"Vzz_1e21_V_per_m2": 2.42, "asymmetry": 0.64}, "Se2": {"Vzz_1e21_V_per_m2": 1.19, "asymmetry": 0.19}}}, "structure": {"cell": {"a": 17.07, "b": 3.821, "c": 7.907, "beta": 104.04}, "sites": [["Sc", "4i", 0.1658, 0, 0.0899], ["Sc", "4i", 0.1715, 0, 0.575], ["Sc", "4i", 0.4987, 0, 0.7459], ["Al", "2a", 0, 0, 0], ["As", "4i", 0.3337, 0, 0.6666], ["Se", "2c", 0, 0, 0.5], ["Se", "4i", 0.3319, 0, 0.1695]], "relaxed_in": "r²SCAN", "starting_structure": "a calculated one from the Alexandria database"}, "ground_state": {"method": "r²SCAN", "program": "dft", "energy_above_hull_meV_per_atom": 78, "magnetic_order": "none"}, "notes_on_the_results": {"notes": ["At As, a coarser mesh of k-points changes the gradient by 6%.", "By Löwdin's projections, As's p orbital along the axis of Vzz holds 1.38 electrons, and the two across it 1.39 each on average. These counts move charge from anions to cations, so they compare only between sites with like neighbours, and to about 0.03 electron. In our tests an imbalance of under 0.2 electron followed the gradient poorly.", "At Sc1, Sc2, Sc3, Al, Se1 and Se2, a coarser mesh of k-points may change the gradient by up to a quarter, or by 0.04 × 10²¹ V/m² where it is small."]}, "run_times": {"this_property": ["r²SCAN single point with electric field gradients, 2 runs (12 atoms): 15 s (405 k-points) and 32 s (864 k-points) on 16 vCPUs.", "r²SCAN single point (12 atoms, 405 k-points): 23 s on 16 vCPUs (AMD EPYC).", "Together these used 19 vCPU-minutes."]}}